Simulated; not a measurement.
{"formula": "Co2Ni9Ga", "space_group": "P4/mmm", "property": "plasma frequency and Fermi velocity", "method": {"name": "r²SCAN", "program": "The DFT code and BoltzTraP2 26.3.1", "known_error": "In our tests on 28 metals, its plasma frequencies missed the measured ones by 13% in the median and were mostly too high, most of all in the magnets Fe and FeSn, at 1.7 and 2.6 times the measured."}, "notes": ["BoltzTraP2 interpolated the bands from 371 irreducible k-points. The sums over the Fermi surface are at 300 K, without spin–orbit coupling. The plasma frequency is Drude's, unscreened. All electrons are taken to have one mean free path λ, which isn't calculated. Correlations that make electrons heavier are left out.", "These are the figures of the magnetic order that is given, and can change much with that order.", "The remaining notes are on the crystal's structure and ground state.", "r²SCAN puts the magnetic metals Cr, Fe and Co too low in energy beside many of their compounds, so one that has been made can seem unstable, most of all where that element is among its competing phases.", "r²SCAN can give a metal moments that are too large, or that the real one lacks, and can choose the wrong order."], "values": {"plasma_frequency_eV": 5.02, "rms_fermi_velocity_1e5_m_per_s": 3.84, "resistivity_times_mean_free_path_1e-16_ohm_m2": 9.91, "lowest_plasma_frequency_eV": 4.39, "highest_plasma_frequency_eV": 5.31, "resistivity_times_mean_free_path_along_best_axis_1e-16_ohm_m2": 8.67, "resistivity_times_mean_free_path_along_worst_axis_1e-16_ohm_m2": 13.9, "spin_polarisation_of_current_percent": 50}, "structure": {"cell": {"a": 3.49, "c": 10.623}, "sites": [["Co", "2g", 0, 0, 0.3332], ["Ni", "1c", 0.5, 0.5, 0], ["Ni", "2e", 0, 0.5, 0.5], ["Ni", "2h", 0.5, 0.5, 0.335], ["Ni", "4i", 0, 0.5, 0.1706], ["Ga", "1a", 0, 0, 0]], "relaxed_in": "r²SCAN", "starting_structure": "a calculated one from the Alexandria database"}, "ground_state": {"method": "r²SCAN", "program": "dft", "energy_above_hull_meV_per_atom": 18, "magnetic_order": "ferromagnetic"}, "notes_on_the_results": {"notes": ["The plasma frequency is 5.31 eV in the ab plane and 4.39 along c, with a root mean square of 5.02.", "The resistivity times λ is 8.67 × 10⁻¹⁶ Ω m² in the ab plane and 13.9 along c, with a harmonic mean of 9.91.", "The mean plasma frequency is 4.35 eV for the majority spin and 2.51 eV for the minority spin, which add in squares. In these sums the two spins have 0.13 and 0.57 states per eV and atom, with root-mean-square velocities of 7.68 and 2.13 × 10⁵ m/s. With one relaxation time, the current's spin polarisation is 50%, in favour of the majority spin."]}, "run_times": {"this_property": ["r²SCAN single point with band energies, 6 runs (12 atoms, 784 k-points, spin-polarised): from 24 s (bands at 72 k-points) to 50 s (bands at 320 k-points) on 16 vCPUs (AMD EPYC), summing to 3.7 min.", "BoltzTraP2, band interpolation and Boltzmann transport, 3 runs (12 atoms): from 22 s (23 bands, 72 irreducible k-points) to 31 s (24 bands, 164 irreducible k-points) on 4 vCPUs (AMD EPYC), summing to 82 s.", "Together these used 64 vCPU-minutes."]}}